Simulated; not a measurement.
{"formula": "NdSmGeBr2", "space_group": "P3m1", "property": "relaxed structure and formation energy", "method": {"name": "r²SCAN+rVV10", "program": "our DFT code", "known_error": "On layered crystals in our tests, it missed measured formation enthalpies by 0.08 eV per atom and volumes by 1.9% on average. Its competing phases and elements may have used any of our builds. Put on one zero, their energies agreed within 0.13 meV per atom in nine of ten, but about one magnetic run in fifty ended in another state."}, "notes": ["The hull is built from a list of measured and predicted phases of these elements, in the same method. Most of those were relaxed by a learned potential and then loosely by DFT, which in a few left the potential's cell as it was.", "A label such as Br1 counts that element's sites, in the structure's order.", "Our list of phases has no other structure of this formula, so none was compared.", "Nd and Sm are calculated as trivalent, with their 4f electrons held in the core, so those moments and levels are left out. Their PAW files are pslibrary's, regenerated with an added f projector that was set by agreement with VASP."], "caution": "Some of these results are doubtful; see the notes after them.", "values": {"formation_energy_eV_per_atom": -1.689, "energy_above_hull_meV_per_atom": 1, "band_gap_eV": 0.24, "gap_is_direct": false, "least_direct_gap_eV": 0.53, "density_g_per_cm3": 5.69, "volume_Å3_per_atom": 30.77, "magnetic_order_without_4f_moments": "none", "dimensions_of_bonding": 2, "is_polar": true, "nearest_neighbours_Å": {"Sm–Ge": 2.94, "Nd–Ge": 2.96, "Sm–Br": 3.0, "Nd–Br": 3.04}, "neighbours": {"Nd": "3 Ge at 2.96 Å and 3 Br at 3.04 Å", "Sm": "3 Ge at 2.94 Å and 3 Br at 3.00 Å", "Ge": "3 Sm at 2.94 Å and 3 Nd at 2.96 Å", "Br1": "3 Sm at 3.00 Å", "Br2": "3 Nd at 3.04 Å"}, "lowest_mixture_of_other_formulas": [{"formula": "Nd2GeBr2", "space_group": "P-3m1", "share_of_atoms": 0.5, "formation_energy_eV_per_atom": -1.684, "structure_is_by_analogy": true}, {"formula": "Sm2GeBr2", "space_group": "P-3m1", "share_of_atoms": 0.5, "formation_energy_eV_per_atom": -1.696, "structure_is_by_analogy": true}], "energy_above_that_mixture_meV_per_atom": 1}, "structure": {"cell": {"a": 4.24, "c": 9.884}, "sites": [["Nd", "1a", 0, 0, 0], ["Sm", "1b", "1/3", "2/3", 0.3339], ["Ge", "1c", "2/3", "1/3", 0.1692], ["Br", "1a", 0, 0, 0.5098], ["Br", "1b", "1/3", "2/3", 0.8184]], "relaxed_in": "r²SCAN+rVV10", "before_relaxation": {"source": "a calculated one from the Open Quantum Materials Database", "space_group": "P3m1", "cell": {"a": 4.269, "c": 10.245}, "sites": [["Nd", "1a", 0, 0, 0], ["Sm", "1b", "1/3", "2/3", 0.3252], ["Ge", "1c", "2/3", "1/3", 0.1646], ["Br", "1a", 0, 0, 0.4966], ["Br", "1b", "1/3", "2/3", 0.824]]}}, "notes_on_the_results": {"notes": ["DFT reaches this structure both by itself and after a learned potential has taken the relaxation's first steps. No distortion of lower symmetry was looked for, except any that an order of spins or orbitals brings, so the crystal may be unstable against one.", "With a gap as narrow as this crystal's, r²SCAN+rVV10 can put the wrong valley lowest, as it does in Ge.", "Through its 3 Br, Nd shares corners with 6 Nd (Nd–Br–Nd 89°). Through its 3 Br, Sm shares corners with 6 Sm (Sm–Br–Sm 90°). That count leaves out Ge.", "The strongest bonds, judged by their lengths, form layers, and the shortest contact between those is Br–Br at 3.91 Å.", "The formation energy is relative to double hcp Nd, rhombohedral Sm, diamond Ge and solid Br₂.", "Holding 4f in the core leaves false steps in formation energy from one lanthanide to the next. The energy above the hull mostly cancels these steps. A frozen 4f shell overstates the lanthanides' contraction. In our r²SCAN tests against measured cells, insulators' volumes were typically 2% too large with Pr or Nd and 1 to 2% too small with Dy to Tm, against 0.5% too large with Y, La or Lu. Sm's empty 4f level may really lie below the conduction band, and narrow the gap. Sm is really divalent in salts such as its diiodide, but is held trivalent here. So this crystal may really lie above a mixture that holds Sm²⁺. Nd is really divalent in salts such as its diiodide, but is held trivalent here. So this crystal may really lie above a mixture that holds Nd²⁺.", "No moments survive from a start with parallel spins.", "The band gap is indirect, from Γ to M. The least direct gap lies at M.", "In r²SCAN+rVV10, a gap as narrow as this crystal's is often half the real one, or less."]}, "run_times": {"relaxation_and_ground_state": ["The learned potential PET-OMat, first guess at the structure, which DFT may not use (5 atoms): 16 s on 4 vCPUs (Intel Xeon).", "Our DFT code, r²SCAN+rVV10 single point, 6 runs (5 atoms): from 6 s (72 k-points, light settings) to 15 s (400 k-points) on 4 vCPUs (Intel Xeon), summing to 64 s.", "Our DFT code, r²SCAN+rVV10 relaxation, 5 runs (5 atoms): from 8 s (144 k-points, 2 steps) to 47 s (144 k-points, 7 steps) on 4 vCPUs (Intel Xeon), summing to 1.9 min.", "Our DFT code, r²SCAN+rVV10 single point with band energies, 2 runs (5 atoms, 243 k-points): 12 s (bands at 26 k-points) and 13 s (bands at 111 k-points) on 4 vCPUs (Intel Xeon).", "Together these used 15 vCPU-minutes."]}}